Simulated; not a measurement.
{"formula": "CaLaSn", "space_group": "I4/mmm", "property": "surface energy and work function", "of": {"face": "(1 0 3)", "termination": "half a plane of Ca, with La at 0.09 Å beneath it as cut"}, "method": {"name": "r²SCAN on a slab", "program": "dft", "known_error": "In our r²SCAN tests, work functions were 0.2 eV too low on average and up to 0.7 (37 faces of 16 crystals), and five elements' mean surface energies within 21% of measurement; compounds' are untested."}, "notes": ["The surface stress is rough: in our test on one face of a metal, it went from 0.8 to 1.9 N/m with the mesh and the thickness.", "The cut leaves half of one plane on each side, and a face that ends in a whole plane can have very different values.", "The cut breaks 14.8 Ca–La (3.88 Å), 7.4 Ca–Sn (3.38 Å), 7.4 La–Sn (3.45 Å) and 3.7 Ca–Ca (3.39 Å) bonds per nm², for the two new faces together.", "The slab is bare and stoichiometric. A learned potential (PET-OMat) chose its cut and starting positions, from which r²SCAN relaxed it. A reconstruction may have been missed, and no other thickness was tried.", "The values leave out spin–orbit coupling."], "values": {"surface_energy_J_per_m2": 0.98, "work_function_eV": 2.34, "tensile_surface_stress_averaged_over_directions_N_per_m": 0.5, "outer_atoms_move_out_from_slab_middle_A": {"Ca": 0.2}}, "structure": {"cell": {"a": 4.79, "c": 17.477}, "sites": [["Ca", "4c", 0, 0.5, 0], ["La", "4e", 0, 0, 0.1743], ["Sn", "4e", 0, 0, 0.3637]], "relaxed_in": "r²SCAN", "starting_structure": "a guess, made by putting other elements into another crystal's structure, and relaxing or resizing it with learned potentials", "slab": {"atoms": 48, "thickness_A": 14.8, "surface_cell": {"a": 4.79, "b": 22.63, "gamma": 90.0}}}, "ground_state": {"method": "r²SCAN", "program": "dft", "energy_above_hull_meV_per_atom": 0, "magnetic_order": "none"}, "notes_on_the_results": {"notes": ["Another cut of this face gives 0.99 J/m², as the mean of its two sides."]}, "run_times": {"this_property": ["The learned potential PET-OMat, first guess at the structure, which DFT may not use (6 atoms): 9 s on 4 vCPUs (AMD EPYC).", "The learned potential PET-OMat, screening and relaxations of candidate slabs, 3 runs (at most 112 atoms): from 26 s (1 face) to 4.0 min (12 faces) on 16 vCPUs, summing to 5.1 min.", "r²SCAN relaxation in a fixed cell, 5 runs (cell with vacuum): from 12 s (12 atoms, 64 k-points, 4 steps) to 2.0 min (48 atoms, 16 k-points, 6 steps) on 16 vCPUs (AMD EPYC), summing to 6.3 min.", "r²SCAN single point, 4 runs: from 44 s (12 atoms, 144 k-points, cell with vacuum) to 2.5 min (6 atoms, 1,080 k-points) on 4 vCPUs (Intel Xeon), summing to 7.1 min.", "r²SCAN single point, 6 runs: from 27 s (12 atoms, 540 k-points) to 1.7 min (48 atoms, 36 k-points, cell with vacuum) on 16 vCPUs, summing to 7.1 min.", "Together these used 5.4 vCPU-hours.", "These runs were for 5 cuts of its faces together."]}}